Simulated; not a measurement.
{"material": "amorphous Si₉₅Y₅ oxynitride with 91% N", "family": "silicate glasses and oxynitrides", "design": {"base": "Si", "second": "Y", "second_percent": 5, "third": null, "third_percent": 0, "fourth": null, "fourth_percent": 0, "nitrogen": 91}, "nominal_atomic_percent": {"N": 52.4, "O": 5.18, "Si": 40.3, "Y": 2.12}, "method": "One cell of this glass, which learned potentials quenched from the melt and DFT then relaxed. One cell's values scatter about the glass's. Springs kept the hot anions from pairing. So fast a quench leaves more disorder than a real glass has, and the composition may really crystallise or unmix. VASP then calculated the cells in r²SCAN+rVV10 at one k-point, without spin. A cell counts as relaxed if no force is over 0.15 eV/Å. A learned potential proposes how the ions follow a strain or a field, and directions in which it slides are pinned. That can leave one cell's modulus a fifth too high. The moduli are Voigt's averages, an upper bound. Neighbours are counted within 1.32 times the cation's usual distance to its three nearest anions, and their means are over the cations. The mean bond length averages each kind of bond's median. The formation energy is from the elements' crystals and molecules, whose runs had their own cutoff and k-meshes, with no correction. The electrons' responses are plain r²SCAN's. The spectrum is of independent electrons on a finer mesh, with the empty bands raised by HSE06's shift. Tauc's line is fitted where α is 30,000 to 200,000 per cm, and no gap is given where it ends well below the cells' lowest transitions. The index is at 633 nm, from ε∞ in a finite field, with that spectrum's dispersion.", "check_against_measurements": {"summary": "Against measurements on dense films and bulk glasses of oxides and oxynitrides, this method's mean error, and its root-mean-square error in a change, were: density 1% low and 5% (45 cases); Young's modulus 18% low and 21% (29 cases); index 1% high and 3% (34 cases); dielectric constant κ 3% low and 37% (76 cases); Tauc gap 13% low and 23% (31 cases, and 1 with no value). Over amorphous materials of all sorts, they were 1% high and 2% for 50 bond lengths, and 1% high and 13% for 53 coordination numbers. No formation energy or thermal conductivity was compared.", "properties": {"density": {"bar": "met", "least_change_taken_as_resolved": "12%"}, "Young's modulus": {"bar": "missed, with an error in a change of 21% (23% among films), against a bar of 11% and 64% for predicting no change", "least_change_taken_as_resolved": "26%"}, "refractive index": {"bar": "missed, with an error in a change of 4.1% among films, against a bar of 3.5% and 19% for predicting no change", "least_change_taken_as_resolved": "7%"}, "dielectric constant κ": {"bar": "missed, with an error in a change of 37% (45% among films), against a bar of 15% and 90% for predicting no change", "least_change_taken_as_resolved": "45%"}, "Tauc gap": {"bar": "missed, with an error in a change of 23%, against a bar of 9% and 39% for predicting no change", "least_change_taken_as_resolved": "26%"}, "mean bond length": {"bar": "missed, with an error in a change of 2.7% among films, against a bar of 2% and 22% for predicting no change", "least_change_taken_as_resolved": "4%"}, "mean coordination number": {"bar": "missed, with an error in a change of 13% (15% among films), against a bar of 10% and 69% for predicting no change", "least_change_taken_as_resolved": "17%"}}}, "atoms_in_the_cell": {"N": 52, "O": 5, "Si": 40, "Y": 2}, "density_g_per_cm3": 3.258, "youngs_modulus_gpa": 260.209, "mean_coordination": 4.119, "mean_bond_length_angstrom": 1.798, "formation_energy_ev_per_atom": -1.262, "static_dielectric_constant": 9.054, "refractive_index": 2.058, "tauc_gap_ev": 3.844, "bulk_modulus_gpa": 180.382, "shear_modulus_gpa": 103.292, "electronic_dielectric_constant": 4.106, "hse06_gap_between_levels_at_gamma_ev": 3.922, "failures": [], "structure_from_the_learned_potential": {"cubic_cell_side_angstrom": 10.249, "positions_angstrom": {"N": [[6.109, 0.8, 6.314], [6.701, 7.366, 9.652], [6.732, 2.273, 0.555], [7.882, 4.393, 6.025], [1.202, 6.069, 6.778], [7.401, 2.768, 8.13], [0.521, 4.523, 1.891], [1.77, 1.98, 2.601], [7.542, 9.531, 1.883], [0.039, 8.93, 1.9], [3.252, 6.987, 8.312], [3.266, 1.74, 6.878], [4.919, 0.451, 0.943], [3.436, 9.356, 5.522], [3.032, 9.311, 2.688], [3.823, 2.86, 0.942], [1.344, 0.781, 5.335], [7.758, 10.118, 8.293], [2.535, 9.672, 8.057], [1.909, 2.625, 9.509], [3.23, 4.321, 7.743], [0.88, 8.229, 9.491], [9.788, 9.169, 6.643], [9.924, 2.929, 4.168], [6.307, 5.997, 4.678], [5.57, 9.466, 3.931], [0.094, 0.85, 8.633], [2.207, 0.28, 0.397], [2.432, 3.478, 5.082], [7.183, 8.066, 6.678], [9.299, 6.404, 0.589], [5.821, 4.137, 2.335], [9.352, 0.075, 4.025], [5.598, 5.857, 7.449], [9.331, 6.704, 5.547], [7.954, 7.959, 3.72], [1.597, 7.051, 1.794], [9.469, 3.396, 9.963], [7.151, 1.815, 3.763], [8.82, 1.545, 6.222], [4.332, 1.432, 4.254], [0.919, 5.433, 9.239], [10.13, 3.573, 7.468], [4.164, 8.371, 0.119], [4.846, 2.21, 8.786], [1.025, 8.287, 4.443], [5.234, 8.751, 7.837], [5.301, 3.352, 6.108], [5.874, 7.02, 2.119], [4.564, 5.484, 0.015], [8.27, 5.306, 3.226], [8.894, 6.465, 8.098]], "O": [[7.361, 4.866, 9.908], [1.151, 5.656, 4.095], [8.471, 3.139, 2.021], [3.248, 5.047, 2.442], [3.45, 5.941, 5.458]], "Si": [[6.279, 4.799, 6.03], [8.882, 9.185, 2.843], [9.433, 4.05, 2.944], [0.71, 6.772, 5.175], [3.856, 2.571, 5.474], [6.934, 2.74, 2.26], [3.753, 8.596, 8.65], [2.27, 1.98, 1.024], [6.583, 9.675, 7.178], [5.24, 7.026, 0.496], [7.736, 3.273, 9.735], [1.341, 2.301, 4.191], [2.559, 4.841, 6.191], [8.081, 6.437, 4.483], [5.914, 2.254, 7.381], [4.185, 5.512, 8.51], [1.717, 5.54, 2.551], [1.591, 6.87, 8.608], [8.851, 7.706, 6.821], [3.577, 9.722, 1.074], [1.516, 8.482, 2.783], [0.263, 7.629, 0.795], [6.581, 8.517, 2.87], [8.796, 1.626, 4.491], [5.054, 1.949, 0.226], [4.319, 4.375, 1.417], [9.154, 0.342, 7.463], [10.192, 5.253, 7.764], [0.275, 9.717, 5.12], [3.212, 2.671, 8.325], [0.322, 2.569, 8.891], [1.333, 9.974, 9.256], [3.861, 9.994, 4.027], [5.945, 0.882, 4.568], [2.626, 0.229, 6.474], [10.203, 4.864, 0.33], [6.281, 7.335, 7.963], [8.085, 6.309, 9.666], [6.524, 5.541, 2.964], [8.562, 3.142, 6.848]], "Y": [[4.731, 7.571, 5.568], [6.755, 9.863, 10.23]]}}, "structure_relaxed_by_dft": {"cubic_cell_side_angstrom": 10.244, "positions_angstrom": {"N": [[6.117, 0.794, 6.31], [6.697, 7.353, 9.651], [6.726, 2.271, 0.554], [7.879, 4.384, 6.019], [1.198, 6.067, 6.779], [7.399, 2.762, 8.13], [0.526, 4.515, 1.892], [1.767, 1.967, 2.601], [7.526, 9.518, 1.854], [0.036, 8.929, 1.888], [3.258, 6.991, 8.312], [3.275, 1.739, 6.872], [4.901, 0.482, 1.011], [3.43, 9.347, 5.525], [3.029, 9.286, 2.691], [3.812, 2.878, 0.937], [1.348, 0.782, 5.333], [7.753, 10.11, 8.303], [2.538, 9.673, 8.054], [1.911, 2.628, 9.504], [3.228, 4.322, 7.737], [0.884, 8.225, 9.482], [9.778, 9.17, 6.635], [9.917, 2.925, 4.158], [6.31, 5.999, 4.677], [5.567, 9.451, 3.937], [0.106, 0.85, 8.624], [2.21, 0.284, 0.393], [2.423, 3.475, 5.084], [7.183, 8.065, 6.662], [9.299, 6.396, 0.586], [5.821, 4.134, 2.327], [9.354, 0.086, 4.009], [5.591, 5.855, 7.437], [9.33, 6.689, 5.552], [7.966, 7.972, 3.706], [1.592, 7.044, 1.787], [9.462, 3.395, 9.951], [7.149, 1.811, 3.759], [8.82, 1.539, 6.221], [4.33, 1.424, 4.256], [0.927, 5.429, 9.232], [10.127, 3.568, 7.463], [4.208, 8.397, 0.118], [4.84, 2.198, 8.789], [1.01, 8.281, 4.435], [5.241, 8.745, 7.837], [5.304, 3.349, 6.103], [5.873, 7.012, 2.123], [4.555, 5.492, 0.018], [8.271, 5.305, 3.228], [8.876, 6.458, 8.094]], "O": [[7.353, 4.859, 9.899], [1.148, 5.65, 4.089], [8.468, 3.148, 2.007], [3.259, 5.059, 2.456], [3.437, 5.951, 5.449]], "Si": [[6.282, 4.796, 6.028], [8.876, 9.205, 2.818], [9.433, 4.05, 2.941], [0.71, 6.766, 5.17], [3.856, 2.574, 5.467], [6.934, 2.735, 2.256], [3.756, 8.601, 8.646], [2.266, 1.983, 1.027], [6.587, 9.667, 7.175], [5.248, 7.023, 0.503], [7.733, 3.266, 9.733], [1.336, 2.296, 4.186], [2.553, 4.837, 6.185], [8.088, 6.453, 4.471], [5.91, 2.242, 7.381], [4.18, 5.511, 8.508], [1.716, 5.535, 2.545], [1.595, 6.867, 8.594], [8.853, 7.7, 6.819], [3.571, 9.727, 1.088], [1.505, 8.473, 2.778], [0.263, 7.625, 0.785], [6.576, 8.51, 2.871], [8.79, 1.627, 4.492], [5.044, 1.954, 0.238], [4.318, 4.384, 1.418], [9.149, 0.342, 7.466], [10.179, 5.249, 7.76], [0.27, 9.716, 5.113], [3.21, 2.671, 8.318], [0.326, 2.57, 8.885], [1.334, 9.967, 9.256], [3.854, 9.984, 4.025], [5.944, 0.877, 4.567], [2.624, 0.232, 6.472], [10.211, 4.854, 0.327], [6.296, 7.321, 7.956], [8.08, 6.301, 9.668], [6.52, 5.533, 2.967], [8.558, 3.136, 6.845]], "Y": [[4.728, 7.565, 5.586], [6.68, 9.827, 10.22]]}}, "run_times": ["melt and quench on the learned potential PET-MAD-S 1.6 (with VASP's single points, to correct its pressure), 6 runs (97 to 99 atoms): 3,987 to 5,673 s each on 4 vCPUs (AMD EPYC).", "r²SCAN+rVV10 relaxation in VASP, 6 runs (97 to 99 atoms): 184 to 588 s each on 16 vCPUs (AMD EPYC, Intel Xeon).", "r²SCAN response to a field in VASP, 3 runs (99 atoms): 752 to 1,134 s each on 16 vCPUs (AMD EPYC).", "r²SCAN+rVV10 force constants in VASP, 3 runs (99 atoms): 389 to 686 s each on 16 vCPUs (AMD EPYC, Intel Xeon).", "r²SCAN+rVV10 elastic constants in VASP, 6 runs (97 to 99 atoms): 439 to 891 s each on 16 vCPUs (AMD EPYC, Intel Xeon).", "HSE06 levels in VASP, 4 runs (99 atoms): 63 to 328 s each on 16 vCPUs (AMD EPYC).", "r²SCAN optical spectrum in VASP, 4 runs (99 atoms): 218 to 832 s each on 16 vCPUs (AMD EPYC, Intel Xeon).", "r²SCAN response to a field in VASP, with no result: 114 s on 16 vCPUs (AMD EPYC)."]}